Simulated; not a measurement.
{"formula": "K2AgAsCl6", "space_group": "R-3", "property": "refractive index and optical absorption", "method": {"name": "r²SCAN+rVV10 by independent particles, moved to HSE06's gap, without excitons, local fields, phonons or spin–orbit coupling", "program": "dft", "known_error": "In our tests on 54 crystals with direct gaps over 1.2 eV, it missed the refractive index measured below the gap by 3% on average, while Abbe numbers were about a quarter too high, and absorption near the edge was often only half the measured."}, "notes": ["The onsets share the error of HSE06's gap. In our tests on 80 compounds of Cu or Ag, HSE06 missed the measured gap by 0.35 eV on average, and was usually too narrow.", "Coordinates of k are in the reciprocal axes of the conventional cell.", "The remaining notes are on the crystal's structure and ground state.", "r²SCAN+rVV10 puts Cu's and Ag's filled d levels too high, so such a compound's gap is typically 1 to 2 eV too narrow, and can close."], "caution": "Some of these results are doubtful; see the notes after them.", "structure": {"cell": {"a": 7.259, "c": 17.02}, "sites": [["K", "6c", 0, 0, 0.2506], ["Ag", "3a", 0, 0, 0], ["As", "3b", 0, 0, 0.5], ["Cl", "18f", 0.0157, 0.4398, 0.2497]], "relaxed_in": "r²SCAN+rVV10", "starting_structure": "a calculated one from the Alexandria database"}, "values": {"refractive_index_at_long_wavelengths": 2.1, "electronic_permittivity": 4.41, "refractive_index_at_589_nm": 2.24, "birefringence_at_long_wavelengths": 0.011, "birefringence_at_589_nm": 0.0, "abbe_number": null, "onset_of_direct_absorption_at_1_per_μm_eV": 3.38, "onset_above_band_gap_eV": 0.92, "onset_of_direct_absorption_at_10_per_μm_eV": 3.39, "direct_absorption_at_589_nm_per_μm": 0, "efficiency_of_an_ideal_solar_cell_0.5_μm_thick_by_direct_absorption_percent": 1.3}, "ground_state": {"method": "r²SCAN+rVV10", "program": "dft", "energy_above_hull_meV_per_atom": 10, "magnetic_order": "none"}, "notes_on_the_results": {"notes": ["Every transition is moved up by 0.69 eV, which makes the least direct gap 3.38 eV, as in HSE06. The band gap in HSE06 is 2.45 eV, and without phonons nothing is absorbed between the two.", "The transition across r²SCAN+rVV10's least direct gap, at a point near k = (0.28, −0.17, 1.44), is allowed: its Kane energy 2|p|²/m is 1.82 eV, as a mean over polarisations (0.25 across c and 5.0 along c).", "Up to 10 eV, the mean ε₂, smoothed by 0.1 eV, has peaks of 5.3 at 3.6 eV, 7.5 at 4.4 eV and 2.0 at 7.9 eV.", "The index rises by 0.1391 from 656 to 486 nm, for an Abbe number of 8.9, which doesn't count, since with phonons the crystal would absorb some of that light across its indirect gap.", "Sunlight (AM1.5G) offers 6.8 mA/cm² above the band gap of 2.45 eV, of which a film 500 nm thick on a mirror, with no reflection at its front, absorbs 0.7 by direct transitions. With only the radiative loss of a perfect absorber with that gap, a film's efficiency would be 1.3%. With so indirect a gap a real film also absorbs with a phonon's help, as silicon does, and could be far more efficient."]}, "run_times": {"this_property": ["HSE06 single point with band energies (10 atoms, 50 k-points, bands at 3 k-points): 35 s on 16 vCPUs (Intel Xeon).", "r²SCAN+rVV10 single point with independent-particle optics (10 atoms, 4×4×4 k-mesh, 95 bands, k·p interpolation between the k-points): 29 s on 4 vCPUs (Intel Xeon).", "r²SCAN+rVV10 single point with independent-particle optics (10 atoms, 4×4×4 k-mesh, 1 k-point for the optics, 21 empty bands): 19 s on 4 vCPUs (Intel Xeon).", "Together these used 13 vCPU-minutes."]}}